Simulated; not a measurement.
{"step": "Si–O + H₂ → Si–H + H–O", "site": "one of the stack's own Si–O bonds", "place": "0.7 Å into the Si from interface 1, Si(001) under Si₄O₅N₂", "stack": "Si₄O₅N₂ on Si(001)", "series": ["the reactions of one bond (at Si115–O199, one of the stack's own Si–O bonds) in a stack of Si₄O₅N₂ on Si(001), by the reagent", "the step X–Y + H₂ → X–H + H–Y (X and Y are the bond's own atoms), at the bonds of one interface in a stack of Si₄O₅N₂ on Si(001), at interface 1, Si(001) under Si₄O₅N₂"], "model": "The clean cell has 236 atoms and is 11.5 × 11.5 Å in the plane. It repeats 18 Å of Si and 11 Å of amorphous Si₄O₅N₂, with no vacuum. In the plane the Si has r²SCAN's lattice constant (a = 5.444 Å). The film is one small, fully bonded network of about 2.4 g/cm³, which stands in for the glass. The channel's atoms with one, two and three bonds to O or N number 4, 4 and 1 at interface 1, and 4, 5 and 3 at interface 2. The cell is one of 48 networks that were annealed by switching bonds under a model of springs, with six H atoms on chosen sorts of site. The learned potential PET-MAD relaxed the lowest, and r²SCAN chose among eight for a low energy, a clean gap, a small field in the channel and a usual density. The cell was aged until 47 anneals and pushes with PET-MAD proposed nothing that r²SCAN put 0.01 eV lower. r²SCAN then relaxed its atoms and its period. A real interface has many local structures, and this is only one.", "method": "Plane-wave PAW DFT in our DFT code, with waves that fade out about a cutoff of 510 eV and end at 561, the one k-point (¼, ¼, ¼) and 0.01 eV of Gaussian smearing. A model of springs sketched routes for this step, with its possible partners and the sides from which they meet. PET-MAD and another learned potential followed those, and proposed 2 routes. The meta-GGA r²SCAN took a single point at each one's top, and relaxed the ends of each, with all atoms free in a fixed lattice. It ran a climbing-image nudged elastic band of five inner images on 1 of them. The screened hybrid HSE06 then relaxed that route's ends and band again. The values in the double range-separated hybrid HISS are single points on HSE06's structures. The values in r²SCAN+rVV10 and the GGA RPBE are single points on r²SCAN's structures. The periodic images of each stage's fitted dipole are removed by this study's own model of layered dielectrics. Every functional's start, top and end were solved with a search for lower electronic states. This is one step at one site of one model, and another mechanism can be lower. The energies have no vibrations, tunnelling or temperature.", "known_errors": "Against 10 measured activation energies of H₂'s reaction with dangling bonds and of the H's loss, with zero-point terms, HSE06 was 0.35 eV off on average (16% of their size). That missed our marks, but beat predicting no change between like cases. The others' mean misses were: HISS 0.36 eV (17%), r²SCAN 0.39 eV (18%). At the Si and Ge of a channel, its barriers counted from H₂ in the gas were on average 0.33 eV too low (21%), and its energies to free an H atom 0.48 eV too high (18%). Some of the measured barriers count from H₂ dissolved in the oxide, which could move that first error by 0.1 eV (6%) either way. Those are all in Si, SiGe, SiC or SiO₂, and no other material's, passivant's or step's energy was checked. In 162 cases drawn at random, a wider search from another seed found a top over 0.1 eV lower in r²SCAN for 11, by up to 1.05 eV (65% of its barrier). In 124 cases, VASP's r²SCAN barrier on the same structures differed by 0.01 eV on average (0.9%).", "conventions": "The reaction energy is the end's less the start's. Each is this route's own local minimum, with the reactants or the products side by side, and their lowest form can lie well under it. Atoms keep their numbers in the clean stack, but for added ones and the site's own H, which follow those, and z runs across the layers. Each near atom is given in one periodic image, so a bond may cross the cell's edge. An IAO charge is an atom's charge in our DFT code's intrinsic atomic orbitals.", "bonds_in_HSE06": {"broken": ["Si115–O199", "H237–H238"], "formed": ["Si115–H237", "O199–H238"]}, "barrier_eV": {"HSE06": 1.16, "HISS": 1.25, "r²SCAN": 1.21, "r²SCAN+rVV10": 1.22, "RPBE": 1.08}, "reverse_barrier_eV": {"HSE06": 1.37, "HISS": 1.53, "r²SCAN": 1.24, "r²SCAN+rVV10": 1.22, "RPBE": 1.07}, "reaction_energy_eV": {"HSE06": -0.21, "HISS": -0.28, "r²SCAN": -0.03, "r²SCAN+rVV10": 0.0, "RPBE": 0.02}, "eV over the neutral site alone and H₂ in the gas": {"start": {"HSE06": 0.55, "HISS": 0.48, "r²SCAN": 0.49, "r²SCAN+rVV10": 0.39, "RPBE": 0.9}, "top": {"HSE06": 1.72, "HISS": 1.73, "r²SCAN": 1.71, "r²SCAN+rVV10": 1.62, "RPBE": 1.98}, "end": {"HSE06": 0.35, "HISS": 0.2, "r²SCAN": 0.46, "r²SCAN+rVV10": 0.4, "RPBE": 0.91}}, "agreement_of_the_functionals": {"spread_of_the_barrier": "0.17 eV, or 15% of HSE06's barrier", "all_give_the_reaction_energy_one_sign": false}, "paths": {"HSE06": {"distance_along_it_angstrom": [0.0, 0.78, 1.37, 2.15, 3.06, 4.04, 4.97], "uncorrected_energy_eV": [0.0, 0.05, 0.09, 0.45, 1.16, 0.06, -0.2], "lengths_angstrom": {"Si115–O199": [1.69, 1.7, 1.71, 1.79, 2.5, 2.77, 2.95], "Si115–H237": [2.88, 2.71, 2.49, 2.1, 1.87, 1.51, 1.48], "O199–H238": [2.73, 2.39, 2.17, 1.88, 1.79, 1.0, 0.97], "H237–H238": [0.74, 0.74, 0.74, 0.75, 0.79, 1.3, 1.66]}}, "r²SCAN": {"distance_along_it_angstrom": [0.0, 0.74, 1.56, 2.29, 3.1, 4.16, 4.96], "uncorrected_energy_eV": [0.0, 0.05, 0.15, 0.62, 1.21, 0.1, -0.03], "lengths_angstrom": {"Si115–O199": [1.69, 1.7, 1.71, 1.85, 2.52, 2.85, 2.95], "Si115–H237": [2.89, 2.74, 2.43, 2.06, 1.88, 1.51, 1.48], "O199–H238": [2.72, 2.37, 2.09, 1.84, 1.77, 0.99, 0.97], "H237–H238": [0.74, 0.74, 0.74, 0.75, 0.79, 1.36, 1.65]}}}, "hydrogen's_vibrations_in_r²SCAN": {"moving_atoms_with_all_others_held": ["H237", "H238"], "harmonic_modes_per_cm": {"start": [353, 409, 525, 640, 684, 4375], "top": ["216i", 473, 654, 909, 1151, 3608], "end": [417, 731, 941, 1029, 2211, 3413], "H₂ in the gas": [4437]}, "zero_point_energy_to_add_eV": {"barrier": {"H": -0.012, "D": -0.008}, "top_over_H₂_in_the_gas": {"H": 0.15, "D": 0.1}, "reverse_barrier": {"H": -0.121, "D": -0.085}, "reaction_energy": {"H": 0.109, "D": 0.077}}}, "rates": {"about": "Estimates as (kT/h) exp(−barrier/kT), with any zero-point term above, and with no entropy or tunnelling. They are for atoms that already lie as at that end, so the supply of a reactant isn't in them. A barrier under 0.15 eV has none, nor has a path with no top between its ends, or an end that is held or that lies over a dip. The isotope ratio is from the harmonic partition functions of the modes above. An error of 0.1 eV is a factor of 18 at 125 °C, and of 6 at 400 °C.", "forward at 125 °C": {"log10_per_second": {"HSE06": -1.6, "HISS": -2.8, "r²SCAN": -2.2, "r²SCAN+rVV10": -2.4, "RPBE": -0.6}, "spread_in_decades": 2.2, "rate_over_that_with_D_for_every_moving_H": 1.6}, "forward at 400 °C": {"log10_per_second": {"HSE06": 4.6, "HISS": 3.9, "r²SCAN": 4.2, "r²SCAN+rVV10": 4.1, "RPBE": 5.2}, "spread_in_decades": 1.3, "rate_over_that_with_D_for_every_moving_H": 1.6}, "reverse at 125 °C": {"log10_per_second": {"HSE06": -2.9, "HISS": -4.9, "r²SCAN": -1.2, "r²SCAN+rVV10": -1.0, "RPBE": 0.9}, "spread_in_decades": 5.8, "rate_over_that_with_D_for_every_moving_H": 2.8}, "reverse at 400 °C": {"log10_per_second": {"HSE06": 3.8, "HISS": 2.6, "r²SCAN": 4.8, "r²SCAN+rVV10": 4.9, "RPBE": 6.0}, "spread_in_decades": 3.4, "rate_over_that_with_D_for_every_moving_H": 1.9}}, "electrons_in_HSE06": {"gap of Si, eV": 1.13, "start": {"iao_charges": {"H237": 0.01, "H238": 0.0, "Si115": 0.94, "O199": -0.89}}, "top": {"iao_charges": {"H237": 0.01, "H238": 0.14, "Si115": 0.79, "O199": -0.99}}, "end": {"iao_charges": {"H237": -0.14, "H238": 0.39, "Si115": 0.58, "O199": -0.84}}}, "ends_in_HSE06": {"start": [{"atom": "H237", "bonds_angstrom": {"H238": 0.743}}, {"atom": "H238", "bonds_angstrom": {"H237": 0.743}}, {"atom": "Si115", "bonds_angstrom": {"O199": 1.693, "N136": 1.718, "Si106": 2.271, "Si100": 2.421}, "bond_angles_degrees": [92.2, 96.8, 111.2, 114.8, 117.0, 125.7]}, {"atom": "O199", "bonds_angstrom": {"Si182": 1.637, "Si115": 1.693}, "bond_angles_degrees": [139.4]}], "end": [{"atom": "H237", "bonds_angstrom": {"Si115": 1.477}}, {"atom": "H238", "bonds_angstrom": {"O199": 0.971}}, {"atom": "Si115", "bonds_angstrom": {"H237": 1.477, "N136": 1.697, "Si100": 2.309, "Si106": 2.325}, "bond_angles_degrees": [100.1, 103.3, 105.2, 111.0, 117.5, 118.2]}, {"atom": "O199", "bonds_angstrom": {"H238": 0.971, "Si182": 1.612}, "bond_angles_degrees": [113.3]}]}, "near_atoms_in_HSE06_angstrom": {"start": {"H238": [1.58, 0.04, 0.16], "H237": [1.57, 0.56, 0.7], "O199": [-1.05, -0.3, -0.48], "Si115": [-0.28, 0.82, -1.5], "O213": [0.87, -2.0, 0.33], "N136": [-0.05, 2.38, -0.81], "Si182": [-2.45, -0.45, 0.36], "O188": [-1.94, -0.75, 1.86], "O202": [0.79, -0.59, 2.71], "Si157": [1.51, -1.74, 1.82], "Si117": [0.31, -3.1, -0.76], "Si178": [0.34, 2.99, 0.72], "O231": [1.79, 2.52, 1.25], "Si100": [1.94, 0.58, -2.43], "O205": [-3.3, 0.9, 0.1], "Si106": [-2.02, 0.82, -2.95], "N134": [3.24, -1.56, 1.71], "Si108": [-1.74, -3.06, -2.18], "Si114": [-3.72, 1.4, -1.44], "O222": [4.21, 0.66, 0.3], "N125": [-3.71, -1.69, 0.19], "O187": [0.06, -4.38, 0.2], "H119": [3.92, -1.36, -1.22], "Si109": [3.91, 1.32, -1.18], "Si116": [0.12, 4.03, -1.47], "Si99": [-1.87, -1.32, -3.85], "Si180": [4.11, 0.0, 1.78], "Si176": [2.65, 2.69, 2.61], "O191": [3.5, 1.26, 2.71], "Si113": [-3.78, -3.08, -0.92]}, "top, those over 0.1 Å from the start": {"H238": [0.0, 0.0, 0.0], "H237": [0.61, 0.49, 0.08], "O199": [-1.4, -0.83, -0.74], "Si115": [0.03, 1.0, -1.63], "N136": [0.05, 2.52, -0.88], "Si182": [-2.58, -0.63, 0.3], "O188": [-2.02, -0.8, 1.82], "Si100": [2.15, 0.63, -2.53], "Si106": [-1.9, 0.75, -2.83], "N125": [-3.9, -1.77, 0.22], "Si109": [4.02, 1.34, -1.17], "Si116": [0.19, 4.18, -1.48], "Si113": [-3.87, -3.14, -0.9]}, "end, those over 0.1 Å from the start": {"H238": [-0.75, -0.96, -0.16], "H237": [0.37, 0.26, -0.26], "O199": [-1.64, -1.04, -0.55], "Si115": [0.24, 1.01, -1.53], "O213": [0.72, -1.93, 0.29], "N136": [0.1, 2.59, -0.93], "Si182": [-2.82, -0.61, 0.45], "O188": [-2.21, -0.73, 1.94], "O202": [0.66, -0.6, 2.65], "Si157": [1.41, -1.76, 1.79], "O231": [1.75, 2.4, 1.22], "Si100": [2.25, 0.72, -2.62], "Si106": [-1.72, 0.74, -2.75], "N134": [3.13, -1.59, 1.66], "Si114": [-3.57, 1.39, -1.47], "N125": [-4.05, -1.79, 0.27], "Si109": [4.08, 1.35, -1.2], "Si116": [0.26, 4.24, -1.47], "Si176": [2.58, 2.62, 2.58], "Si113": [-3.91, -3.16, -0.87]}}, "run_times": ["r²SCAN relaxation in our DFT code (236 atoms): 60 s on 16 vCPUs (AMD EPYC).", "r²SCAN single point with a search for lower states in our DFT code, 4 runs (236 to 238 atoms): 89 to 201 s each on 16 vCPUs (AMD EPYC, Intel Xeon).", "sketches of the reaction's routes from a model of springs: 8 s on 2 vCPUs (AMD EPYC).", "searches for saddles and their ends with a learned potential, and not DFT (238 atoms): 21 s on one shared H100.", "r²SCAN single point in our DFT code, 2 runs (238 atoms): 26 to 57 s each on 16 vCPUs (AMD EPYC, Intel Xeon).", "r²SCAN relaxation of a reaction's end in our DFT code, 4 runs (238 atoms): 78 to 177 s each on 16 vCPUs (Intel Xeon).", "search of the reaction's routes with the learned potential PET-MAD (238 atoms): 791 s on 16 vCPUs (Intel Xeon).", "r²SCAN elastic band in our DFT code (238 atoms): 804 s on 16 vCPUs (Intel Xeon).", "HSE06 relaxation in our DFT code (236 atoms): 245 s on 16 vCPUs (AMD EPYC).", "HSE06 single point with a search for lower states in our DFT code, 4 runs (236 to 238 atoms): 27 to 29 s each on one H200.", "HSE06 relaxation of a reaction's end in our DFT code, 2 runs (238 atoms): 13 s each on one H200.", "HSE06 elastic band in our DFT code (238 atoms): 81 s on one H200.", "HISS single point with a search for lower states in our DFT code, 4 runs (236 to 238 atoms): 45 to 52 s each on one H200.", "RPBE single point with a search for lower states in our DFT code, 4 runs (236 to 238 atoms): 66 to 107 s each on 16 vCPUs (AMD EPYC, Intel Xeon).", "r²SCAN+rVV10 single point with a search for lower states in our DFT code, 4 runs (236 to 238 atoms): 80 to 316 s each on 16 vCPUs (AMD EPYC, Intel Xeon).", "r²SCAN displacements of hydrogen in our DFT code, 3 runs (238 atoms): 204 to 434 s each on 16 vCPUs (AMD EPYC, Intel Xeon)."]}